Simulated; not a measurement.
{"material": "Hf0.5Zr0.5O2 with Ba on 3.12% of the cation sites and compensating vacancies on 1.56% of the O sites, as a (111) film at -3% biaxial strain", "series": ["Hf0.5Zr0.5O2 with 1 X on cation sites and 1 anion vacancy, in a cell of 32 formula units, as a (111) film at -3% strain: the element X changes", "Hf0.5Zr0.5O2 with 1 Ba on cation sites and 1 anion vacancy, in a cell of 32 formula units, as a (111) film: the strain changes", "Fluorite oxides with 1 Ba on cation sites and 1 anion vacancy, in a cell of 32 formula units, as a (111) film at -3% strain: the host changes"], "method": "Plane-wave PAW DFT in our DFT code, with static nuclei, in a neutral periodic cell of 32 formula units, Zr16Hf15BaO63. Structures were searched with the learned potential PET-MAD, which also proposed the steps, and relaxed on r²SCAN+rVV10's forces at the k-point (¼, ¼, ¼). Values in r²SCAN, PBEsol and LDA are each relaxed again in that functional, on its own lattice, and HSE06's are single points on the r²SCAN+rVV10 structures. Energies, gaps and charges are taken on four k-points that include Γ, after a search for lower electronic states, which also tries spin in the main method, and in the others if the gap is narrow. A gap is between the last filled and the first empty level there, a defect's included. The smooth cutoff is centred at 570 eV, or 510 eV in HSE06. The film is a bulk cell with no surfaces, whose plane is held at this strain from the same composition's stress-free polar phase (positive is tensile). It can stretch and shear out of that plane. The polar phase's long axis is a, its polar and spacer layers alternate along b, and its polar axis is c. Space groups are those of the pure oxides. Each phase was tested for a plateau by relaxing its atoms further, towards 0.001 eV/Å, and then its cell if they moved, and any fall of over 0.5 meV per formula unit was kept. The cations are in one fixed quasi-random arrangement. Coordinations are Hoppe's effective ones, with their weighted bond lengths. PET-MAD tried each compensating vacancy or guest anion on each site in turn, separately in each stress-free phase. The search for the tetragonal phase leans against forms in which Hf and Zr lose their eighth bond, and of two searches for a sevenfold phase, one that keeps it whole is preferred to one that half collapses. Each rival phase is clamped to the same plane, in the lowest of the orientations that fit it best. The polar phase has the film's named orientation, and is listed again in its own lowest one, which is the fair match for its rivals. Lattices are in the first one's axes. The orientations that are tried follow the pure phase's shape and symmetry, so with dopants or vacancies an untried one can lie lower. The other methods keep the main one's orientations, which needn't be their lowest, as the functionals differ in how far they favour a denser one. A phase that wasn't found may last in an orientation that fits less well. Two cells' levels are lined up by the mean electrostatic potential at their O atoms. There is no vibrational, surface or interface energy.", "known_errors": ["The checks against measurements give mean differences, for r²SCAN+rVV10 unless another method is named. Our marks were set beforehand. A value's is in brackets, and changes between compositions or stresses have to be within 50% of their size, with 80% going the right way.", "The polar phase's lattice constants, against measured ones of HfO2 with Ce, Y or Zr and of ZrO2: 0.6% off on 16 values (mark 1%). This met our marks.", "The HSE06 gap, against a film of Hf0.5Zr0.5O2: 6% too high on 1 value (mark 10%). This met our marks.", "The tetragonal phase's energy over the monoclinic's at 0 K, against the heats of that change in hot HfO2 and ZrO2: 28% too high on 2 values (mark 30%); the change is 98% off. This missed our marks.", "Whether the dopants with which one lab found a high remanent polarisation (Y, La, Sr, Ba, Nd, Sm and Er) favour polar over monoclinic HfO2, at 6.25%, more than those with a low one (Al, Ga, In, Mg, Co and Ni): 42 of 42 pairs go the right way. This met our marks. The order within either group wasn't tested.", "Which way HfO2's phases move with more Y, Sr, Ba, Mg or Ce, against experiment: 5 of 6 go the right way. This met our marks. The wrong one is Mg's.", "Other dopants weren't checked, nor the effects of vacancies or strain.", "VASP's r²SCAN+rVV10 differs by 6% on 23 energies (of 36 meV per formula unit on average).", "In undoped crystals, on 33 energies (of 47 meV per formula unit on average), the differences from the RPA are 6% for r²SCAN+rVV10, 33% for r²SCAN, 13% for PBEsol, 35% for LDA and 50% for HSE06.", "A doped cell's stress-free phases are searched twice, the second time harder. So a lower form may remain.", "Another quasi-random arrangement of the dopants changed 84 energies between phases by 24% on average, and 28 meV per formula unit at most."], "doubts": ["Some of these results are doubtful; see the notes after them."], "energy_over_the_polar_phase_meV_per_formula_unit": {"antipolar orthorhombic (Pbca)": {"r²SCAN+rVV10": -37.3, "r²SCAN": -33.9, "PBEsol": -32.8, "LDA": -35.0, "HSE06": -32.8, "methods_agree_on_the_sign": "yes"}, "tetragonal (P4₂/nmc)": {"methods_agree_on_the_sign": "yes"}, "best-oriented polar": {"r²SCAN+rVV10": 0.0, "r²SCAN": 0.0, "PBEsol": 0.0, "LDA": 0.0, "HSE06": 0.0, "methods_agree_on_the_sign": "too close to tell"}}, "lowest_of_these": {"r²SCAN+rVV10": "antipolar", "r²SCAN": "antipolar", "PBEsol": "tetragonal or antipolar (within 2 meV)", "LDA": "antipolar", "HSE06": "tetragonal"}, "changes": {"from": "Hf0.5Zr0.5O2 with Ba on 3.12% of the cation sites and compensating vacancies on 1.56% of the O sites, as a (111) film at 0% biaxial strain", "the antipolar orthorhombic (Pbca) phase's energy over that of the polar phase in the film's named orientation, in meV per formula unit": {"r²SCAN+rVV10": -21.1, "r²SCAN": -20.3, "PBEsol": -19.2, "LDA": -20.4, "HSE06": -20.0, "methods_agree_on_the_sign": "yes"}, "the tetragonal (P4₂/nmc) phase's energy over that of the polar phase in the film's named orientation, in meV per formula unit": {"r²SCAN+rVV10": -63.9, "r²SCAN": -73.2, "PBEsol": -69.3, "LDA": -54.9, "HSE06": -87.2, "methods_agree_on_the_sign": "yes", "note": "In the other case the tetragonal cell has lost many of its eighth bonds."}, "the best-oriented polar phase's energy over that of the polar phase in the film's named orientation, in meV per formula unit": {"r²SCAN+rVV10": 0.0, "r²SCAN": 0.0, "PBEsol": 0.0, "LDA": 0.0, "HSE06": 0.0, "methods_agree_on_the_sign": "too close to tell"}, "the polar phase's gap, in eV": {"r²SCAN+rVV10": -0.01, "r²SCAN": 0.01, "PBEsol": -0.02, "LDA": -0.03, "HSE06": -0.01, "methods_agree_on_the_sign": "too close to tell"}, "the polar phase's last filled and first empty levels, in eV": {"HSE06": [0.05, 0.04]}}, "phases": {"polar orthorhombic (Pca2₁)": {"search": "PET-MAD relaxed 17 starts, of which 17 kept this phase, and r²SCAN+rVV10 refined 1.", "r²SCAN+rVV10": {"a_b_c_A": [5.202, 4.991, 5.034], "angles_deg": [87.8, 88.0, 87.9], "volume_per_cation_site_A3": 32.61, "by_element": {"Ba": {"coordination": 6.9, "bond_A": 2.57, "bader_charge_e": 1.52}, "Hf": {"coordination": 6.6, "bond_A": 2.106, "bader_charge_e": 2.71}, "Zr": {"coordination": 6.6, "bond_A": 2.123, "bader_charge_e": 2.68}, "O": {"coordination": 3.3, "bond_A": 2.115, "bader_charge_e": -1.35}}, "mean_anion_shifts_from_fluorite_A": {"tetragonal_along_a": 0.349, "polar_along_c": 0.312, "antipolar_along_c": 0.309}, "mean_stress_in_the_plane_GPa": -13.0, "rms_shift_from_the_pure_phase_A": 0.16}, "r²SCAN": {"a_b_c_A": [5.216, 5.005, 5.054], "angles_deg": [87.7, 87.9, 87.9]}, "PBEsol": {"a_b_c_A": [5.193, 4.988, 5.03], "angles_deg": [87.7, 87.9, 87.9]}, "LDA": {"a_b_c_A": [5.15, 4.949, 4.983], "angles_deg": [87.8, 88.0, 87.9]}, "gap_eV": {"r²SCAN+rVV10": 4.31, "r²SCAN": 4.33, "PBEsol": 3.77, "LDA": 3.76, "HSE06": 5.39}, "lowest_sites_found": [{"what": "anion vacancy", "bonded_sites": ["Ba", "Hf", "Zr"], "nearest_dopant_A": 2.1}]}, "monoclinic (P2₁/c)": {"search": "PET-MAD relaxed 2 starts, of which 0 kept this phase, and r²SCAN+rVV10 refined 1.", "not_found": "In r²SCAN+rVV10 it relaxed to a structure nearer to the tetragonal phase. It ended 0.36 Å rms from the pure tetragonal phase, with 3 atoms over 0.7 Å from its sites, and 41% of the way to the monoclinic phase. That end lies at -17.0 meV per formula unit from the polar phase."}, "antipolar orthorhombic (Pbca)": {"search": "PET-MAD relaxed 18 starts, of which 18 kept this phase, and r²SCAN+rVV10 refined 2.", "r²SCAN+rVV10": {"a_b_c_A": [5.202, 4.972, 5.052], "angles_deg": [87.8, 87.8, 88.1], "volume_per_cation_site_A3": 32.6, "by_element": {"Ba": {"coordination": 7.2, "bond_A": 2.612, "bader_charge_e": 1.52}, "Hf": {"coordination": 6.7, "bond_A": 2.108, "bader_charge_e": 2.72}, "Zr": {"coordination": 6.7, "bond_A": 2.128, "bader_charge_e": 2.68}, "O": {"coordination": 3.3, "bond_A": 2.118, "bader_charge_e": -1.35}}, "mean_stress_in_the_plane_GPa": -11.2}, "r²SCAN": {"a_b_c_A": [5.214, 4.985, 5.068], "angles_deg": [87.8, 87.8, 88.1]}, "PBEsol": {"a_b_c_A": [5.194, 4.967, 5.046], "angles_deg": [87.8, 87.7, 88.1]}, "LDA": {"a_b_c_A": [5.152, 4.928, 5.003], "angles_deg": [87.8, 87.7, 88.1]}, "gap_eV": {"r²SCAN+rVV10": 4.4, "r²SCAN": 4.4, "PBEsol": 3.85, "LDA": 3.85, "HSE06": 5.51}, "last_filled_and_first_empty_levels'_shifts_from_the_polar_phase_eV": {"HSE06": [-0.06, 0.06]}, "lowest_sites_found": [{"what": "anion vacancy", "bonded_sites": ["Ba", "Hf", "Hf"], "nearest_dopant_A": 2.0}]}, "tetragonal (P4₂/nmc)": {"search": "PET-MAD relaxed 19 starts, of which 17 kept this phase, and r²SCAN+rVV10 refined 4.", "r²SCAN+rVV10": {"a_b_c_A": [5.152, 5.141, 5.253], "angles_deg": [83.9, 86.2, 86.9], "volume_per_cation_site_A3": 34.47, "by_element": {"Ba": {"coordination": 7.7, "bond_A": 2.609, "bader_charge_e": 1.54}, "Hf": {"coordination": 6.3, "bond_A": 2.12, "bader_charge_e": 2.72}, "Zr": {"coordination": 6.2, "bond_A": 2.128, "bader_charge_e": 2.68}, "O": {"coordination": 3.2, "bond_A": 2.128, "bader_charge_e": -1.35}}, "mean_stress_in_the_plane_GPa": 0.0, "rms_shift_from_the_pure_phase_A": 0.32, "share_of_Hf_and_Zr_with_eight_bonds_of_those_that_vacancies_allow": 0.07}, "r²SCAN": {"a_b_c_A": [5.17, 5.159, 5.285], "angles_deg": [83.7, 86.0, 86.8]}, "PBEsol": {"a_b_c_A": [5.153, 5.142, 5.249], "angles_deg": [83.8, 86.0, 86.7]}, "LDA": {"a_b_c_A": [5.107, 5.095, 5.182], "angles_deg": [84.1, 86.3, 86.8]}, "gap_eV": {"r²SCAN+rVV10": 4.48, "r²SCAN": 4.46, "PBEsol": 3.92, "LDA": 3.95, "HSE06": 5.63}, "last_filled_and_first_empty_levels'_shifts_from_the_polar_phase_eV": {"HSE06": [-0.08, 0.16]}, "lowest_sites_found": [{"what": "anion vacancy", "bonded_sites": ["Ba", "Hf", "Hf"], "nearest_dopant_A": 2.0}]}, "best-oriented polar": {"search": "PET-MAD relaxed 20 starts, of which 19 kept this phase, and r²SCAN+rVV10 refined 2.", "r²SCAN+rVV10": {"a_b_c_A": [5.202, 4.991, 5.034], "angles_deg": [87.8, 88.0, 87.9], "volume_per_cation_site_A3": 32.61, "by_element": {"Ba": {"coordination": 6.9, "bond_A": 2.57, "bader_charge_e": 1.52}, "Hf": {"coordination": 6.6, "bond_A": 2.106, "bader_charge_e": 2.71}, "Zr": {"coordination": 6.6, "bond_A": 2.123, "bader_charge_e": 2.68}, "O": {"coordination": 3.3, "bond_A": 2.115, "bader_charge_e": -1.35}}, "mean_stress_in_the_plane_GPa": -13.0}, "r²SCAN": {"a_b_c_A": [5.216, 5.005, 5.054], "angles_deg": [87.7, 87.9, 87.9]}, "PBEsol": {"a_b_c_A": [5.193, 4.988, 5.03], "angles_deg": [87.7, 87.9, 87.9]}, "LDA": {"a_b_c_A": [5.15, 4.949, 4.983], "angles_deg": [87.8, 88.0, 87.9]}, "gap_eV": {"r²SCAN+rVV10": 4.31, "r²SCAN": 4.33, "PBEsol": 3.77, "LDA": 3.76, "HSE06": 5.39}, "last_filled_and_first_empty_levels'_shifts_from_the_polar_phase_eV": {"HSE06": [0.0, 0.0]}}, "non-polar orthorhombic (Pbcn)": {"not_found": "It wasn't found without stress, so it wasn't tried as a film."}}, "r²SCAN+rVV10_structure_of_the_polar_phase": {"cell_A": [[10.4, 0.196, 0.188], [0.173, 9.978, 0.188], [0.173, 0.196, 10.064]], "fractional_positions": {"Ba": "0.9920 0.9594 0.9915", "Hf": "0.0199 0.0094 0.4974; 0.9865 0.2431 0.7479; 0.0171 0.5034 0.4995; 0.9854 0.7443 0.2639; 0.2678 0.2412 0.4987; 0.2733 0.7432 0.5027; 0.4824 0.2433 0.2475; 0.4843 0.2430 0.7478; 0.5106 0.5035 0.0029; 0.5156 0.5061 0.5027; 0.4818 0.7434 0.2525; 0.7366 0.0184 0.7469; 0.7681 0.2440 0.0002; 0.7714 0.2406 0.4978; 0.7458 0.7351 0.0114", "Zr": "0.9874 0.2410 0.2432; 0.0124 0.5177 0.0009; 0.9866 0.7380 0.7255; 0.2347 0.0146 0.2548; 0.2370 0.0163 0.7514; 0.2623 0.2388 0.9967; 0.2338 0.5142 0.2495; 0.2371 0.5114 0.7529; 0.2727 0.7442 0.0003; 0.5189 0.0108 0.0007; 0.5184 0.0114 0.4999; 0.4869 0.7444 0.7502; 0.7375 0.0171 0.2475; 0.7356 0.5089 0.2556; 0.7370 0.5076 0.7546; 0.7629 0.7418 0.5049", "O": "0.1339 0.1487 0.1271; 0.1224 0.1555 0.3771; 0.1288 0.1483 0.6202; 0.1281 0.1655 0.8672; 0.0652 0.4227 0.1848; 0.1866 0.4137 0.4324; 0.0676 0.4175 0.6844; 0.1859 0.4247 0.9391; 0.1244 0.6647 0.1253; 0.1216 0.6485 0.3790; 0.1358 0.6449 0.6202; 0.1122 0.6655 0.8743; 0.0616 0.9227 0.2429; 0.1970 0.9224 0.4552; 0.0606 0.9197 0.7027; 0.2139 0.9191 0.9340; 0.3844 0.1070 0.1244; 0.3716 0.1075 0.3749; 0.3839 0.1098 0.6252; 0.3744 0.1064 0.8728; 0.3156 0.3419 0.1832; 0.4375 0.3403 0.4341; 0.3157 0.3424 0.6801; 0.4345 0.3413 0.9301; 0.3817 0.6064 0.1289; 0.3700 0.6060 0.3775; 0.3854 0.6077 0.6278; 0.3691 0.6070 0.8763; 0.3151 0.8399 0.1886; 0.4420 0.8407 0.4349; 0.3173 0.8390 0.6854; 0.4541 0.8348 0.9416; 0.6283 0.1505 0.1219; 0.6217 0.1518 0.3730; 0.6316 0.1518 0.6217; 0.6177 0.1491 0.8738; 0.5666 0.4127 0.1862; 0.6851 0.4130 0.4360; 0.5682 0.4159 0.6889; 0.6838 0.4167 0.9370; 0.6228 0.6425 0.1316; 0.6171 0.6495 0.3801; 0.6325 0.6457 0.6301; 0.6170 0.6457 0.8813; 0.5743 0.9097 0.1834; 0.6917 0.9164 0.4329; 0.5687 0.9182 0.6876; 0.7112 0.9190 0.9361; 0.8745 0.1176 0.1284; 0.8734 0.1041 0.3749; 0.8840 0.1049 0.6221; 0.8586 0.1259 0.8630; 0.8184 0.3468 0.1771; 0.9358 0.3423 0.4285; 0.8165 0.3417 0.6738; 0.9303 0.3585 0.9222; 0.8752 0.6117 0.1273; 0.8682 0.6084 0.3780; 0.8813 0.5994 0.6264; 0.8696 0.6414 0.8788; 0.8252 0.8449 0.1739; 0.9435 0.8279 0.4624; 0.8131 0.8405 0.6900"}}, "notes_on_the_results": {"doubts": ["The cell that is listed as tetragonal is so only on average. It has distorted with the cell's own period, and only 7% of the Hf and Zr that could have eight bonds keep them. An undistorted tetragonal phase would lie higher."]}, "run_times": ["one phase's search with PET-MAD, and its r²SCAN+rVV10 relaxations in our DFT code, 5 runs (95 atoms): 437 to 1,236 s each on 4 vCPUs (AMD EPYC).", "one phase's search with PET-MAD, and its r²SCAN+rVV10 relaxations in our DFT code, 5 runs (95 atoms): 582 to 2,456 s each on 8 vCPUs (AMD EPYC).", "tighter r²SCAN+rVV10 relaxations of the phases in our DFT code, 5 runs (95 atoms): 67 to 114 s each on 8 vCPUs (AMD EPYC 9755, Intel Xeon).", "one phase's r²SCAN+rVV10 relaxations in our DFT code as a clamped film, with starts and steps from PET-MAD, 5 runs (95 atoms): 198 to 995 s each on 8 vCPUs (AMD EPYC 9755, Intel Xeon, Intel Xeon 6975P-C).", "r²SCAN+rVV10 single points in our DFT code, with a search for lower electronic states and Bader charges (95 atoms): 1,573 s on 8 vCPUs (AMD EPYC 9755).", "the phases, bands and saddle relaxed again in r²SCAN, in our DFT code, with steps from PET-MAD (95 atoms): 1,336 s on 8 vCPUs (AMD EPYC 9755).", "tighter r²SCAN relaxations of the phases in our DFT code (95 atoms): 302 s on 8 vCPUs (AMD EPYC 9755).", "r²SCAN single points in our DFT code, with a search for lower electronic states (95 atoms): 557 s on 8 vCPUs (Intel Xeon 6975P-C).", "the phases, bands and saddle relaxed again in PBEsol, in our DFT code, with steps from PET-MAD (95 atoms): 641 s on 8 vCPUs (AMD EPYC 9755).", "tighter PBEsol relaxations of the phases in our DFT code (95 atoms): 201 s on 8 vCPUs (AMD EPYC 9755).", "PBEsol single points in our DFT code, with a search for lower electronic states (95 atoms): 127 s on 8 vCPUs (AMD EPYC 9755).", "the phases, bands and saddle relaxed again in LDA, in our DFT code, with steps from PET-MAD (95 atoms): 667 s on 8 vCPUs (Intel Xeon 6975P-C).", "tighter LDA relaxations of the phases in our DFT code (95 atoms): 162 s on 8 vCPUs (Intel Xeon 6975P-C).", "LDA single points in our DFT code, with a search for lower electronic states (95 atoms): 134 s on 8 vCPUs (AMD EPYC 9755).", "HSE06 single points in our DFT code, with a search for lower electronic states, 2 runs (95 atoms): 29 to 58 s each on one H100."]}